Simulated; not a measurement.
{"formula": "GdSeS", "space_group": "P2_1/c", "property": "magnetic ground state among collinear orders", "method": {"name": "r²SCAN", "program": "dft", "known_error": "On compounds whose moments are Gd's in our tests, it told rightly whether a magnet has a net moment or is an antiferromagnet in 74 of 88, and gave a net moment to 14 of the 68 antiferromagnets. Its competing phases and elements may have used any of our builds. Put on one zero, their energies agreed within 0.13 meV per atom in nine of ten, but about one magnetic run in fifty ended in another state."}, "notes": ["The moments are spins alone, and a site's is that within a sphere whose radius is about 0.4 of its atom's shortest bond.", "r²SCAN can choose the wrong magnetic order in a metal."], "caution": "Some of these results are doubtful; see the notes after them.", "values": {"magnetic_order": "antiferromagnetic", "kind_of_order_is_decided_in_this_method": false, "net_moment_μB_per_formula_unit": 0.0, "site_moments_μB": {"Gd": [6.98, -6.98]}, "list_of_orders": [{"order": "spins opposed in none of the Gd–Gd pairs at 4.02 Å, all at 4.07 Å, none at 4.42 Å, all at 5.38 Å, all at 5.55 Å and all at 5.88 Å", "energy_meV_per_magnetic_atom": -2.9}, {"order": "the ground state's order (spins opposed in none of the Gd–Gd pairs at 4.02 Å, all at 4.07 Å, all at 4.42 Å, all at 5.38 Å, all at 5.55 Å and all at 5.88 Å)", "energy_meV_per_magnetic_atom": -2.9}, {"order": "spins opposed in none of the Gd–Gd pairs at 4.02 Å, all at 4.07 Å, none at 4.42 Å, none at 5.38 Å, 2/3 at 5.55 Å and all at 5.88 Å", "energy_meV_per_magnetic_atom": -2.4}, {"order": "spins opposed in none of the Gd–Gd pairs at 4.02 Å, all at 4.07 Å, all at 4.42 Å, none at 5.38 Å, 2/3 at 5.55 Å and all at 5.88 Å", "energy_meV_per_magnetic_atom": -2.3}, {"order": "parallel spins", "energy_meV_per_magnetic_atom": 0}]}, "structure": {"cell": {"a": 8.098, "b": 4.026, "c": 8.146, "beta": 90.15}, "sites": [["Gd", "4e", 0.2144, 0.2182, 0.3728], ["Se", "4e", 0.4977, 0.6901, 0.3801], ["S", "4e", 0.1315, 0.7401, 0.1258]], "relaxed_in": "r²SCAN", "starting_structure": "a calculated one from the Open Quantum Materials Database"}, "ground_state": {"method": "r²SCAN", "program": "dft", "energy_above_hull_meV_per_atom": 20}, "notes_on_the_results": {"notes": ["By their coarse meshes of k-points, the list's energies can be several meV off.", "The magnetic order is undecided, since the lowest states are too close to rank with confidence. One of them has a net moment of 3.5 μB per formula unit, and the values are for another. Spins are parallel out to 4.03 Å, and opposed in all of the Gd–Gd pairs at 4.08 Å and in all at 4.41 Å. The spins form (001) layers 2.1 Å apart, two up and two down. The pairs that S bridges at over 140° are Gd–S–Gd at 5.55 Å (153°) and 5.91 Å (154°), all opposed.", "This is the lowest state found from 13 collinear starts. The list's distances and energies, per Gd, are from rougher runs with fewer k-points, on the structure relaxed from parallel spins. With the two compared states relaxed and with the full k-points, this state lies 1.9 meV per Gd below parallel spins. The list leaves out further states, from −1.4 up.", "The ground state's bands, in r²SCAN, touch or overlap only slightly, and that functional can close a real gap."]}}